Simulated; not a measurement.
{"material": "amorphous In₅₆Sn₃₆Ge₈ oxide", "family": "amorphous oxide semiconductors", "design": {"base": "In", "second": "Sn", "second_percent": 36, "third": "Ge", "third_percent": 8, "fourth": null, "fourth_percent": 0}, "nominal_atomic_percent": {"Ge": 2.94, "In": 20.59, "O": 63.24, "Sn": 13.24}, "method": "One cell of this glass, which learned potentials quenched from the melt and DFT then relaxed. One cell's values scatter about the glass's. Springs kept the hot anions from pairing. So fast a quench leaves more disorder than a real glass has, and the composition may really crystallise or unmix. VASP then calculated the cells in r²SCAN+rVV10 at one k-point, without spin. A cell counts as relaxed if no force is over 0.15 eV/Å. A learned potential proposes how the ions follow a strain or a field, and directions in which it slides are pinned. That can leave one cell's modulus a fifth too high. The moduli are Voigt's averages, an upper bound. Neighbours are counted within 1.32 times the cation's usual distance to its three nearest anions, and their means are over the cations. The mean bond length averages each kind of bond's median. The formation energy is from the elements' crystals and molecules, whose runs had their own cutoff and k-meshes, with no correction. The electrons' responses are plain r²SCAN's. The spectrum is of independent electrons on a finer mesh, with the empty bands raised by HSE06's shift. Tauc's line is fitted where α is 30,000 to 200,000 per cm, and no gap is given where it ends well below the cells' lowest transitions. The index is at 633 nm, from ε∞ in a finite field, with that spectrum's dispersion.", "check_against_measurements": {"summary": "Against measurements on dense films and bulk glasses of oxides and oxynitrides, this method's mean error, and its root-mean-square error in a change, were: density 1% low and 5% (45 cases); Young's modulus 18% low and 21% (29 cases); index 1% high and 3% (34 cases); dielectric constant κ 3% low and 37% (76 cases); Tauc gap 13% low and 23% (31 cases, and 1 with no value). Over amorphous materials of all sorts, they were 1% high and 2% for 50 bond lengths, and 1% high and 13% for 53 coordination numbers. No formation energy or thermal conductivity was compared.", "properties": {"density": {"bar": "met", "least_change_taken_as_resolved": "12%"}, "Young's modulus": {"bar": "missed, with an error in a change of 21% (23% among films), against a bar of 11% and 64% for predicting no change", "least_change_taken_as_resolved": "26%"}, "refractive index": {"bar": "missed, with an error in a change of 4.1% among films, against a bar of 3.5% and 19% for predicting no change", "least_change_taken_as_resolved": "7%"}, "dielectric constant κ": {"bar": "missed, with an error in a change of 37% (45% among films), against a bar of 15% and 90% for predicting no change", "least_change_taken_as_resolved": "57%"}, "mean bond length": {"bar": "missed, with an error in a change of 2.7% among films, against a bar of 2% and 22% for predicting no change", "least_change_taken_as_resolved": "4%"}, "mean coordination number": {"bar": "missed, with an error in a change of 13% (15% among films), against a bar of 10% and 69% for predicting no change", "least_change_taken_as_resolved": "17%"}}}, "atoms_in_the_cell": {"Ge": 3, "In": 20, "O": 62, "Sn": 13}, "density_g_per_cm3": 6.767, "youngs_modulus_gpa": 99.063, "mean_coordination": 5.667, "mean_bond_length_angstrom": 2.1, "formation_energy_ev_per_atom": -1.783, "bulk_modulus_gpa": 107.166, "shear_modulus_gpa": 36.801, "failures": [], "structure_from_the_learned_potential": {"cubic_cell_side_angstrom": 10.748, "positions_angstrom": {"Ge": [[0.575, 1.25, 3.15], [3.98, 5.57, 2.246], [7.979, 8.326, 8.772]], "In": [[7.783, 9.367, 1.32], [4.398, 1.012, 2.029], [1.696, 3.468, 0.525], [7.768, 6.793, 3.803], [0.41, 0.799, 6.617], [2.462, 9.693, 4.771], [10.546, 6.861, 10.747], [9.597, 4.516, 1.994], [4.057, 6.128, 5.73], [9.473, 5.76, 7.661], [5.02, 8.625, 2.885], [0.873, 6.289, 4.503], [7.16, 5.311, 10.628], [9.597, 2.984, 9.172], [2.403, 0.942, 9.583], [4.363, 1.469, 6.866], [9.68, 8.887, 5.744], [2.6, 8.257, 0.226], [10.443, 0.026, 10.604], [2.642, 3.169, 4.162]], "O": [[1.982, 1.628, 7.681], [2.635, 3.778, 9.256], [7.563, 2.45, 4.863], [5.261, 3.104, 8.104], [2.327, 7.605, 5.175], [0.017, 4.478, 3.931], [9.727, 1.946, 3.508], [9.871, 7.184, 3.547], [8.295, 2.719, 7.27], [3.491, 10.02, 2.771], [5.667, 4.339, 5.341], [8.775, 3.262, 0.354], [0.588, 10.745, 1.954], [1.16, 7.643, 1.614], [7.97, 4.646, 8.776], [8.814, 9.786, 3.147], [0.423, 5.006, 0.798], [3.034, 5.27, 3.783], [6.975, 1.109, 9.272], [3.249, 3.139, 6.094], [0.165, 2.911, 6.175], [2.061, 5.516, 6.582], [6.939, 1.923, 2.474], [10.619, 7.027, 6.394], [9.174, 0.329, 5.716], [0.119, 4.44, 8.454], [7.71, 8.161, 5.427], [3.6, 7.627, 7.458], [4.489, 2.481, 3.445], [5.048, 5.592, 10.054], [8.627, 9.462, 7.607], [3.847, 7.242, 1.786], [6.98, 6.999, 9.299], [6.365, 0.497, 6.562], [1.507, 7.2, 9.399], [0.607, 1.979, 10.344], [5.658, 5.226, 2.619], [4.193, 0.424, 8.679], [6.271, 10.299, 3.971], [8.689, 6.122, 0.957], [8.714, 0.507, 0.88], [0.444, 9.417, 4.321], [5.12, 7.756, 4.793], [6.057, 8.874, 7.87], [6.791, 7.826, 2.234], [4.506, 8.594, 10.129], [3.447, 4.431, 1.066], [9.506, 7.392, 8.937], [7.45, 9.412, 10.037], [3.584, 1.961, 0.278], [4.072, 10.359, 5.837], [9.861, 0.921, 8.537], [1.576, 2.551, 2.481], [5.861, 0.105, 0.803], [9.757, 8.809, 0.652], [1.581, 9.944, 10.207], [1.564, 1.049, 4.628], [6.129, 3.412, 0.298], [8.082, 4.638, 3.463], [8.381, 5.068, 6.04], [0.971, 9.509, 6.873], [5.557, 5.901, 7.241]], "Sn": [[7.322, 1.812, 0.463], [1.747, 3.702, 7.417], [7.98, 0.697, 3.912], [6.707, 4.202, 7.133], [10.595, 8.861, 2.53], [4.478, 3.654, 9.967], [1.625, 7.608, 7.388], [8.075, 0.737, 7.53], [5.929, 9.354, 5.819], [6.259, 3.545, 3.614], [9.319, 3.512, 5.074], [5.046, 7.142, 8.737], [5.644, 10.229, 9.56]]}}, "structure_relaxed_by_dft": {"cubic_cell_side_angstrom": 10.741, "positions_angstrom": {"Ge": [[0.575, 1.246, 3.14], [3.982, 5.57, 2.246], [7.992, 8.322, 8.772]], "In": [[7.778, 9.355, 1.324], [4.369, 1.018, 2.02], [1.7, 3.463, 0.512], [7.755, 6.771, 3.804], [0.414, 0.798, 6.612], [2.459, 9.679, 4.765], [10.549, 6.841, 0.011], [9.592, 4.486, 1.997], [4.057, 6.117, 5.72], [9.464, 5.761, 7.668], [5.024, 8.63, 2.872], [0.869, 6.294, 4.491], [7.146, 5.326, 10.638], [9.595, 2.979, 9.182], [2.407, 0.932, 9.567], [4.367, 1.477, 6.847], [9.662, 8.873, 5.74], [2.603, 8.255, 0.236], [10.433, 0.019, 10.594], [2.627, 3.178, 4.162]], "O": [[1.977, 1.638, 7.681], [2.634, 3.804, 9.243], [7.553, 2.445, 4.869], [5.263, 3.109, 8.102], [2.331, 7.596, 5.169], [0.026, 4.471, 3.941], [9.719, 1.953, 3.494], [9.852, 7.168, 3.542], [8.292, 2.729, 7.256], [3.477, 10.012, 2.759], [5.663, 4.342, 5.334], [8.776, 3.245, 0.371], [0.579, 10.723, 1.954], [1.167, 7.628, 1.627], [7.968, 4.645, 8.789], [8.807, 9.773, 3.152], [0.424, 4.991, 0.807], [3.034, 5.273, 3.78], [6.98, 1.107, 9.265], [3.256, 3.152, 6.089], [0.161, 2.911, 6.18], [2.062, 5.517, 6.579], [6.937, 1.918, 2.474], [10.609, 7.021, 6.394], [9.169, 0.332, 5.704], [0.119, 4.439, 8.456], [7.695, 8.139, 5.43], [3.598, 7.632, 7.458], [4.475, 2.494, 3.431], [5.037, 5.6, 10.044], [8.617, 9.458, 7.593], [3.852, 7.244, 1.777], [6.984, 6.993, 9.284], [6.36, 0.5, 6.554], [1.518, 7.189, 9.404], [0.604, 1.971, 10.333], [5.669, 5.22, 2.609], [4.196, 0.432, 8.659], [6.268, 10.291, 3.966], [8.692, 6.109, 0.969], [8.706, 0.501, 0.879], [0.442, 9.389, 4.325], [5.103, 7.755, 4.782], [6.04, 8.879, 7.866], [6.788, 7.807, 2.228], [4.51, 8.599, 10.13], [3.448, 4.428, 1.064], [9.518, 7.393, 8.945], [7.446, 9.404, 10.036], [3.585, 1.961, 0.26], [4.064, 10.357, 5.828], [9.855, 0.916, 8.527], [1.588, 2.541, 2.467], [5.846, 0.111, 0.801], [9.75, 8.792, 0.649], [1.586, 9.933, 10.205], [1.562, 1.044, 4.625], [6.126, 3.412, 0.295], [8.078, 4.62, 3.462], [8.374, 5.083, 6.034], [0.974, 9.505, 6.88], [5.556, 5.906, 7.236]], "Sn": [[7.312, 1.807, 0.466], [1.744, 3.704, 7.41], [7.979, 0.699, 3.908], [6.704, 4.208, 7.13], [10.585, 8.842, 2.531], [4.475, 3.662, 9.96], [1.623, 7.606, 7.388], [8.072, 0.746, 7.517], [5.916, 9.346, 5.814], [6.253, 3.535, 3.611], [9.309, 3.514, 5.082], [5.046, 7.15, 8.73], [5.641, 10.229, 9.548]]}}, "run_times": ["melt and quench on the learned potential PET-MAD-S 1.6 (with VASP's single points, to correct its pressure), 6 runs (98 to 103 atoms): 3,600 to 8,175 s each on 16 vCPUs (AMD EPYC).", "r²SCAN+rVV10 relaxation in VASP, 6 runs (98 to 103 atoms): 606 to 5,011 s each on 16 vCPUs (AMD EPYC, Intel Xeon).", "r²SCAN response to a field in VASP, 4 runs (98 atoms): 2,494 to 3,692 s each on 16 vCPUs (AMD EPYC).", "r²SCAN+rVV10 force constants in VASP, 4 runs (98 atoms): 1,282 to 1,986 s each on 16 vCPUs (AMD EPYC, Intel Xeon).", "r²SCAN+rVV10 elastic constants in VASP, 6 runs (98 to 103 atoms): 1,845 to 3,150 s each on 16 vCPUs (AMD EPYC, Intel Xeon).", "HSE06 levels in VASP, 4 runs (98 atoms): 334 to 412 s each on 16 vCPUs (AMD EPYC, Intel Xeon).", "r²SCAN optical spectrum in VASP, 4 runs (98 atoms): 1,915 to 1,969 s each on 16 vCPUs (AMD EPYC)."]}